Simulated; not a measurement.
{"formula": "C5H18N2O21Se6V3", "space_group": "P1", "property": "effective masses", "method": {"name": "r²SCAN+U+rVV10 without spin–orbit coupling or phonons, as the bare bands' conductivity masses, averaged over each edge's carriers at 300 K", "program": "The DFT code and BoltzTraP2 26.3.1"}, "notes": ["A carrier's mass is the harmonic mean over directions.", "The distance to the next band is the least at one k-point, among the states within 0.1 eV of the edge.", "A density-of-states mass is that of one band with both spins which would hold as many carriers.", "The moments are held in their order, which a real crystal may have lost at 300 K. Another order, even of nearly the same energy, can halve or double a heavy mass.", "Values are capped at 50 mₑ. A heavier mass is only rough, and the interpolation's noise can make it far too light.", "These masses can depend strongly on the U, and with the same U two codes differed by a quarter in one of our tests. Real carriers in such a crystal may hop as small polarons, which are left out.", "Coordinates of k are in the reciprocal axes of the conventional cell.", "The remaining notes are on the crystal's structure and ground state.", "r²SCAN+U+rVV10 can choose the wrong magnetic order, or give one to a crystal that really has none.", "A U can give moments to a compound with one d electron that really has none, as it does the metal SrVO₃, and VO₂, whose ions really pair."], "caution": "Some of these results are doubtful; see the notes after them.", "structure": {"cell": {"a": 7.931, "b": 8.846, "c": 9.074, "alpha": 94.06, "beta": 108.4, "gamma": 103}, "sites": [["N", "1a", -0.0011, 0.0005, 0.0004], ["N", "1a", 0.0796, 0.7396, 0.1537], ["H", "1a", 0.0261, 0.6494, 0.0586], ["H", "1a", 0.0476, 0.0921, 0.0933], ["H", "1a", 0.1051, 0.0651, 0.6062], ["H", "1a", 0.1004, 0.8523, 0.8793], ["H", "1a", 0.1181, 0.1423, 0.3866], ["H", "1a", 0.1338, 0.6924, 0.2528], ["H", "1a", 0.2597, 0.0334, 0.9787], ["H", "1a", 0.2935, 0.9464, 0.238], ["H", "1a", 0.3306, 0.8022, 0.1135], ["H", "1a", 0.5812, 0.8599, 0.0377], ["H", "1a", 0.6556, 1.0169, 0.9422], ["H", "1a", 0.7469, 0.0339, 0.1505], ["H", "1a", 0.7922, 0.7909, 0.9183], ["H", "1a", 0.8191, 0.7094, 0.1773], ["H", "1a", 0.9206, 0.6752, 0.5614], ["H", "1a", 0.8938, 0.5923, 0.7787], ["H", "1a", 0.9449, 0.045, 0.8993], ["H", "1a", 0.9803, 0.8893, 0.2756], ["V", "1a", 0.2678, 0.6151, 0.5808], ["V", "1a", 0.5027, 0.4321, 0.081], ["V", "1a", 0.7549, 0.1266, 0.5817], ["C", "1a", 0.1533, 0.936, 0.9877], ["C", "1a", 0.2296, 0.8611, 0.1304], ["C", "1a", 0.6983, 0.9534, 0.0401], ["C", "1a", 0.8468, 0.8788, 0.024], ["C", "1a", 0.9265, 0.8052, 0.1675], ["O", "1a", 0.026, 0.1542, 0.7069], ["O", "1a", 0.1065, 0.1985, 0.2951], ["O", "1a", 0.1474, 0.0147, 0.5242], ["O", "1a", 0.2156, 0.388, 0.6109], ["O", "1a", 0.2513, 0.5103, 0.346], ["O", "1a", 0.2605, 0.6955, 0.742], ["O", "1a", 0.3059, 0.3131, 0.1459], ["O", "1a", 0.3213, 0.8127, 0.4848], ["O", "1a", 0.3618, 0.2924, 0.8757], ["O", "1a", 0.471, 0.6005, 0.0516], ["O", "1a", 0.4831, 0.1129, 0.5266], ["O", "1a", 0.5395, 0.6283, 0.6372], ["O", "1a", 0.6546, 0.4629, 0.3052], ["O", "1a", 0.7034, 0.9276, 0.6745], ["O", "1a", 0.7199, 0.4092, 0.0313], ["O", "1a", 0.7571, 0.0519, 0.4161], ["O", "1a", 0.7731, 0.2283, 0.818], ["O", "1a", 0.8107, 0.3545, 0.5549], ["O", "1a", 0.8756, 0.7224, 0.6428], ["O", "1a", 0.9085, 0.5388, 0.8724], ["O", "1a", 0.9973, 0.5864, 0.4552], ["Se", "1a", 0.1659, 0.3434, 0.775], ["Se", "1a", 0.3195, 0.3458, 0.3382], ["Se", "1a", 0.3665, 0.9815, 0.6095], ["Se", "1a", 0.6574, 0.7564, 0.5526], ["Se", "1a", 0.6994, 0.3878, 0.8366], ["Se", "1a", 0.8486, 0.4018, 0.3867]], "relaxed_in": "r²SCAN+U+rVV10 (U = 1 eV on V)", "starting_structure": "a measured one from the Crystallography Open Database"}, "values": {"electron_mass_mₑ": 24, "electron_masses_by_direction_mₑ": {"along [110]": 8.7, "at 7° from [1−10]": "over 50", "normal to the ab plane": "over 50"}, "electron_density_of_states_mass_mₑ": 10, "effective_density_of_conduction_states_at_300_K_per_cm3": 8.5e+20, "conduction_bottom_at": "zone-boundary point k = (0, 0, 0.5)", "distance_to_the_next_conduction_band_of_its_spin_eV": 0.02, "distance_to_the_conduction_bottom_of_the_other_spin_eV": 0.64, "hole_mass_mₑ": 42, "hole_masses_by_direction_mₑ": {"at 10° from [110]": 25, "at 15° from the normal to the ab plane": 43, "at 11° from [1−10]": "over 50"}, "hole_density_of_states_mass_mₑ": 9.3, "effective_density_of_valence_states_at_300_K_per_cm3": 7.1e+20, "valence_top_at": "zone-boundary point k = (0.5, −0.5, 0)", "distance_to_the_next_valence_band_of_its_spin_eV": 0.01, "distance_to_the_valence_top_of_the_other_spin_eV": 1.57}, "ground_state": {"method": "r²SCAN+U+rVV10", "program": "dft", "energy_above_hull_meV_per_atom": 268, "magnetic_order": "ferromagnetic", "kind_of_order_is_decided_in_this_method": false}, "notes_on_the_results": {"notes": ["The conduction band comes within 0.02 eV of its bottom at the zone-boundary point k = (0.5, −0.5, 0) too.", "Electrons, whose edge lies at the zone-boundary point k = (0, 0, 0.5): 8.65 mₑ along [110], 120 at 7° from [1−10] and 560 normal to the ab plane, with a harmonic mean of 23.9. Their band comes within 0.02 eV of that edge at the zone-boundary point k = (0.5, −0.5, 0), where the gap counts as direct. Their density-of-states mass, that of one band with both spins which would hold as many carriers as all their valleys do, is 10.5 mₑ. At the edge's own wavevector, the next band of its spin lies 0.09 eV higher. Among the states within 0.1 eV of the edge, that vertical distance falls to about 0.02 eV. The other spin's edge lies about 0.64 eV higher.", "Holes, whose edge lies at the zone-boundary point k = (0.5, −0.5, 0): 25.4 mₑ at 10° from [110], 43.1 at 15° from the normal to the ab plane and 110 at 11° from [1−10], with a harmonic mean of 41.8. Their density-of-states mass, that of one band with both spins which would hold as many carriers as all their valleys do, is 9.26 mₑ. At the edge's own wavevector, the next band of its spin lies 0.07 eV lower. Among the states within 0.1 eV of the edge, that vertical distance falls to about 0.01 eV. The other spin's edge lies about 1.57 eV lower.", "The gap of these bands, 2.30 eV, is well under HSE06's, 3.88, but HSE06 can overstate the gaps of such compounds, so either may be the nearer.", "The remaining notes are on the crystal's structure and ground state.", "The magnetic order is undecided, since the lowest states are too close to rank with confidence."], "on_the_method": {"known_error": "We have no test on magnets or on bands as narrow as its electrons' and holes', whose masses depend strongly on the functional and the U, and whose real carriers often hop as small polarons."}}, "run_times": {"this_property": ["r²SCAN+U+rVV10 single point with band energies, 6 runs (55 atoms, 80 k-points, spin-polarised): from 2.0 min (bands at 1 k-point) to 10 min (bands at 320 k-points) on 16 vCPUs (AMD EPYC), summing to 39 min.", "BoltzTraP2, band interpolation and Boltzmann transport (55 atoms, 7 bands, 556 irreducible k-points): 4 s on 4 vCPUs (AMD EPYC).", "Together these used 10 vCPU-hours."]}}